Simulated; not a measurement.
{"step": "CCCCC* → CCC* + C2*", "face": "tetragonal WSi₂(112)", "about": "Part of a survey of atoms and small clusters of C, B, Si and P, some with N or O, which a precursor or co-reactant might leave in the thermal atomic layer deposition of WSi2 on itself. The slab was cut from the crystal at rev-vdW-DF2's lattice (a = 3.226, c = 7.858 Å), and is 8.4 Å thick, with its lowest 57% of atoms held and Si outermost. In rev-vdW-DF2 it had the lowest surface energy of 19 endings of 9 low-index faces that aren't polar, each in its smallest cell, at chemical potentials midway between those of the film's equilibria with its two neighbouring solids. In rev-vdW-DF2's tests of this slab with Cl, CO and an adatom, a finer k-mesh than the energies' moved an energy of adsorption by up to 0.005 eV (0.3%), a wider cell (where the site was the same) by 0.04 eV (2.4%), and more held layers by 0.09 eV (5.5%), where the percentages are of those energies' mean size. Its outer atoms shift off their symmetric places, in patterns that lie within 0.02 eV a cell of one another. The film is taken to be this form of the crystal, though it may grow in another, or be amorphous.", "method": "Plane-wave PAW DFT in our DFT code. rev-vdW-DF2 made the structures and vibrations, from starts that learned potentials proposed, and r²SCAN+rVV10, optB88-vdW and RPBE are single points on those structures. optB88-vdW is close kin to rev-vdW-DF2, so their agreement shows little, and RPBE has no dispersion, so it binds large fragments too weakly. A star marks what is adsorbed. Each fragment is alone in its cell on a clean face, where a film that grows is crowded and rough. Energies are electronic, with no zero-point energy unless they say so. The slab is W24Si60, with its lowest 48 atoms held, in a cell of 1.24 nm² by 22.5 Å, with a dipole correction. Its k-mesh is 2×2 shifted for structures and 3×3 for energies, which are extrapolated from a Gaussian smearing of 0.2 eV. Each energy had a search for lower electronic states. rev-vdW-DF2's also tested for a magnet, and the other methods have spin only where it found one. Wavenumbers are with the slab held still, so by the reduced mass the stretch of a bond to one of its atoms is too low, by up to about half where that atom is much the lighter. Reactants and products are each at their lowest found, and apart, from runs that aren't among those timed here. Atoms count as bonded within 1.22 times the sum of their covalent radii plus 0.1 Å, and hollows of different stacking aren't told apart.", "search": "The learned potential PET-MAD began 18 scans and 40 guesses with the bonds half made, and refined the lowest, which it also tried at 24 other places. Another learned potential climbed from 32 copies of the lowest tops. DFT tried 3 of the lowest paths, and a lower one may exist. Moves between sites and conformers are taken to be faster than the step. One calculator jumped between all these structures, which is the likely cause of any warning on its trajectory's energy.", "known_errors": ["Against 15 barriers of small molecules on Ru, Rh, Ir and NiAl, derived from measurements (three are those of functionals that match molecular beams, one of them RPBE), the mean absolute error was 0.41 eV (46% of the mean size) in rev-vdW-DF2, 0.50 (55%) in r²SCAN+rVV10, 0.35 (39%) in optB88-vdW and 0.16 (18%) in RPBE. On average rev-vdW-DF2 put the 7 from the gas 0.56 eV (77%) too low, the 5 splittings on the surface 0.29 eV (31%) too low and the 3 recombinations 0.28 eV (22%) too high. In rev-vdW-DF2, 29 differences between them of over 0.2 eV (0.87 on average) were 58% off, and 86% had the right sign. So rev-vdW-DF2 missed our pass mark (0.2 eV and 25%, with differences under 50% off and 85% right in sign). RPBE met it. Trends between faces are barely tested. No measured case had a halogen, a precursor or a large ligand, or was on Mo or a silicide.", "No measured case had B, Si, P, a bare cluster or a C–C scission, and the error in an energy of formation grows with each atom.", "A random 162 steps were searched again on PET-MAD alone, about three times as hard and from another seed. In rev-vdW-DF2 its top was over 0.1 eV lower (about 14% of a typical barrier) in 24, and that much higher in 11. Only 10 of the lower ones were converged saddles that lead to the products, and those were at most 0.5 eV lower.", "As a test of the program alone, VASP made r²SCAN+rVV10 single points on the same structures for 1099 steps of smaller fragments without spin. Its barriers differed from our DFT code's by a mean 0.004 eV (0.6% of their mean size), and by at most 0.03."], "outcome": "The top is a saddle that was converged on DFT's forces, with a negative curvature along its mode. DFT relaxations from its two sides gave the structures before and after it. Those could stop at 0.05 eV/Å, so either may be a shelf and no true minimum.", "top_above_the_reactants_eV": {"rev-vdW-DF2": 2.0, "r²SCAN+rVV10": 2.16, "optB88-vdW": 1.94, "RPBE": 1.89, "range": "0.27 eV, 14% of their mean size (0.22 eV without RPBE)"}, "reaction_energy_eV": {"rev-vdW-DF2": 0.9, "r²SCAN+rVV10": 0.73, "optB88-vdW": 0.81, "RPBE": 0.64, "range": "0.26 eV, 34% of their mean size (0.17 eV without RPBE)", "signs": "agree"}, "rates": {"about": "By transition-state theory, at kT/h over the highest in free energy of the top and the two sides, with no tunnelling, diffusion or count of equivalent paths. Where two fragments meet, a constant is per site, and is to be multiplied by both coverages. The adsorbate's atoms vibrate harmonically on a rigid slab, with imaginary modes and those under 50 cm⁻¹ raised to that, which understates the entropy of what is loosely bound.", "°C": [200, 300, 400], "forward": {"rev-vdW-DF2_zero_point_change_to_the_top_eV": -0.1, "rev-vdW-DF2_prefactor_over_the_top_at_300_°C_per_s": "2.0e+13", "log10_rate_constant_per_s": {"rev-vdW-DF2": [-7.0, -3.4, -0.8], "r²SCAN+rVV10": [-8.7, -4.8, -2.0], "optB88-vdW": [-6.4, -2.9, -0.4], "RPBE": [-5.8, -2.4, 0.0], "range": [2.9, 2.4, 2.0], "range_without_RPBE": [2.3, 1.9, 1.6]}}, "backward": {"rev-vdW-DF2_zero_point_change_to_the_top_eV": -0.03, "rev-vdW-DF2_prefactor_over_the_top_at_300_°C_per_s": "3.7e+12", "log10_rate_constant_per_s": {"rev-vdW-DF2": [1.2, 3.2, 4.6], "r²SCAN+rVV10": [-2.3, 0.3, 2.1], "optB88-vdW": [0.9, 2.9, 4.4], "RPBE": [-0.4, 1.9, 3.5], "range": [3.5, 2.9, 2.5], "range_without_RPBE": [3.5, 2.9, 2.5]}}}, "in_rev-vdW-DF2": {"apart": {"CCCCC*": "C to 3 Si; C to 1 Si and 1 W (×3); C to 2 Si and 1 W", "C2*": "C to 1 Si and 1 W; C to 2 Si and 1 W", "CCC*": "C to 2 Si and 1 W; C to 1 W; C to 1 Si and 1 W"}, "along_the_path": {"before": {"eV_against_the_top_on_the_structures_mesh": -1.8, "parting_C3–C4_Å": 1.48, "bonded": "C to 2 Si; C to 1 Si; C to 2 Si and 1 W (×2); C to 1 Si and 1 W"}, "top": {"eV_against_the_top_on_the_structures_mesh": 0.0, "parting_C3–C4_Å": 2.35, "bonded": "C to 2 Si; C to 1 Si; C to 2 Si and 1 W (×2); C to 1 Si and 1 W"}, "after": {"eV_against_the_top_on_the_structures_mesh": -0.3, "parting_C3–C4_Å": 3.02, "bonded": "C to 2 Si; C to 1 Si; C to 2 Si and 2 W; C to 1 Si and 1 W; C to 2 Si and 1 W"}}, "at_the_top": {"bonds_to_the_slab_Å": {"C1–Si(s)": [1.86, 1.9], "C2–Si(s)": [1.96], "C3–Si(s)": [1.85, 2.14], "C3–W(s)": [2.26], "C4–Si(s)": [1.87], "C4–W(s)": [2.2], "C5–Si(s)": [1.92, 1.95], "C5–W(s)": [2.29]}, "own_bonds_Å": {"C1–C2": 1.37, "C2–C3": 1.41, "C4–C5": 1.37}, "bader_charge_e": -5.3, "bader_charges_e": {"C1": -1.34, "C2": -0.56, "C3": -1.21, "C4": -0.89, "C5": -1.31}, "work_function_eV": {"clean": 4.63, "with_it": 4.72}, "d_band_centre_of_the_bonded_atoms_when_clean_eV": -0.31, "largest_move_of_a_slab_atom_Å": 0.72, "wavenumbers_cm-1": "271i 271 358 400 427 452 484 522 532 558 565 725 1101 1314 1412", "structure_Å": "C1 0.00 0.00 1.00; C2 -0.12 1.34 0.77; C3 0.72 2.27 0.12; C4 -0.80 3.90 0.82; C5 -0.20 5.11 0.62; Si(s) -1.34 -0.68 -0.09; Si(s) 1.44 -0.85 0.09; Si(s) -1.71 2.37 0.28; Si(s) 0.67 1.43 -1.85; W(s) -0.13 3.82 -1.27; Si(s) 2.35 3.06 -0.30; Si(s) -1.12 6.45 -0.40; Si(s) 1.68 5.35 0.14"}}, "doubts": ["Some of these results are doubtful; see the notes after them."], "notes_on_the_results": {"doubts": ["CCCCC* moves an atom of the slab by 1.09 Å, so it doesn't simply lie on the face as that was cut.", "CCC* moves distant atoms of the slab by up to 0.5 Å, so its energy may include a change of the face itself."]}, "run_times": ["a search for a fragment's poses with the learned potential PET-MAD (89 atoms): 923 s on 16 vCPUs (Intel Xeon).", "a search for a step's saddles with the learned potential PET-MAD (89 atoms): 1,013 s on 16 vCPUs (Intel Xeon).", "rev-vdW-DF2 search for a saddle and its ends in our DFT code, with the learned potential PET-MAD choosing the steps, 2 runs (89 atoms): 459 to 659 s each on 16 vCPUs (Intel Xeon).", "rev-vdW-DF2 relaxation of a slab in our DFT code (84 atoms): 26 s on 16 vCPUs (AMD EPYC).", "rev-vdW-DF2 single point on a slab in our DFT code, with a search for lower electronic states, 3 runs (84 to 89 atoms): 18 to 410 s each on 16 vCPUs (AMD EPYC, Intel Xeon).", "r²SCAN+rVV10 single point on a slab in our DFT code, with a search for lower electronic states, 2 runs (84 to 89 atoms): 68 to 142 s each on 16 vCPUs (AMD EPYC, Intel Xeon).", "optB88-vdW single point on a slab in our DFT code, with a search for lower electronic states, 2 runs (84 to 89 atoms): 23 to 52 s each on 16 vCPUs (AMD EPYC, Intel Xeon).", "RPBE single point on a slab in our DFT code, with a search for lower electronic states, 2 runs (84 to 89 atoms): 18 to 24 s each on 16 vCPUs (AMD EPYC, Intel Xeon).", "searches for saddles and their ends with a learned potential, and not DFT (89 atoms): 13 s on one shared H100.", "rev-vdW-DF2 force constants of an adsorbate by finite differences in our DFT code (89 atoms): 586 s on 16 vCPUs (Intel Xeon)."]}